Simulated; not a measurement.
{"fragment": "AlHCp", "formula": "AlC5H6", "abbreviations": {"Cp": "cyclopentadienyl, C5H5"}, "face": "Al₃Ta(110)", "about": "Part of a network of reactions for the thermal atomic layer deposition of Al3Ta on itself. The slab was cut from the crystal at rev-vdW-DF2's lattice (a = 3.846, c = 8.550 Å), and is 8.1 Å thick, with its lowest 57% of atoms held and Al outermost. In rev-vdW-DF2 it had the lowest surface energy of 23 endings of 9 low-index faces that aren't polar, each in its smallest cell, at chemical potentials midway between those of the film's equilibria with its two neighbouring solids. In rev-vdW-DF2's tests of this slab with Cl, CO and an adatom, a finer k-mesh than the energies' moved an energy of adsorption by up to 0.01 eV (0.7%), a wider cell (where the site was the same) by 0.01 eV (0.6%), and more held layers by 0.04 eV (2.3%), where the percentages are of those energies' mean size.", "method": "Plane-wave PAW DFT. rev-vdW-DF2 made the structures and vibrations, from starts that learned potentials proposed, and r²SCAN+rVV10, optB88-vdW and RPBE are single points on those structures. optB88-vdW is close kin to rev-vdW-DF2, so their agreement shows little, and RPBE has no dispersion, so it binds large fragments too weakly. A star marks what is adsorbed. Each fragment is alone in its cell on a clean face, where a film that grows is crowded and rough. Energies are electronic, with no zero-point energy unless they say so. The slab is Al66Ta18, with its lowest 48 atoms held, in a cell of 1.40 nm² by 25 Å, with a dipole correction. Its k-mesh is 2×2 shifted for structures and 3×3 for energies, which are extrapolated from a Gaussian smearing of 0.2 eV. Each energy had a search for lower electronic states. rev-vdW-DF2's also tested for a magnet, and the other methods have spin only where it found one. Free molecules and solids were relaxed in rev-vdW-DF2 too, in cells and meshes of their own, and each method has one cutoff for them and the slab. Atoms count as bonded within 1.22 times the sum of their covalent radii plus 0.1 Å, and hollows of different stacking aren't told apart. Wavenumbers are with the slab held still, so by the reduced mass the stretch of a bond to one of its atoms is too low, by up to about half where that atom is much the lighter.", "search": "The learned potential PET-MAD relaxed 112 starts, which were made by docking it at random sites. It then tried 96 changes to the lowest. Another learned potential relaxed 144 more starts. DFT relaxed 4 of the proposed structures.", "known_errors": ["Against 9 binding energies of H, O and small molecules on Ru, Rh and Ir, derived from measurements, the mean absolute error was 0.33 eV (29% of the mean size) in rev-vdW-DF2, 0.49 (43%) in r²SCAN+rVV10, 0.33 (29%) in optB88-vdW and 0.29 (25%) in RPBE. In rev-vdW-DF2, all of them were too strong. RPBE's error is mostly that of NH₃ and two alkanes, which it binds too weakly or not at all. In rev-vdW-DF2, 7 differences between them of over 0.2 eV (0.61 on average) were 25% off, and 100% had the right sign. So rev-vdW-DF2 missed our pass mark (0.2 eV and 25%, with differences under 50% off and 85% right in sign). Trends between faces are barely tested. No measured case had a halogen, a precursor or a large ligand, or was on Mo or a compound.", "In all 26 whole reactions that were checked against tabulated enthalpies (of metal halides, carbonyls and RuO₄), all four methods put the way from the gaseous precursor to the film too far uphill, by a mean 1.6 to 1.9 eV a molecule (47% to 57% of the mean size). Their spread doesn't show this error, and how it's shared among the steps is unknown.", "A random 75 early fragments were searched again, about three times as hard and from another seed. In rev-vdW-DF2 that found a state over 0.1 eV lower (3% of a mean formation energy) in 6 of them, by at most 0.8 eV. The larger ones among them had had about 50 to 65 starts on PET-MAD, where later ones have 112."], "first_starts_that_became_something_else_on_PET-MAD": {"Al(Cp)* + H*": 8, "AlH(cyclo[CCHCHCHCH])* + H*": 2, "Al(CpH)*": 1}, "formation_energy_eV": {"reaction": "Al(solid) + 5 CH4(g) → AlH(Cp)* + 7 H2(g)", "rev-vdW-DF2": 4.78, "r²SCAN+rVV10": 5.45, "optB88-vdW": 4.69, "RPBE": 6.17, "range": "1.48 eV, 28% of their mean size (0.76 eV without RPBE)", "signs": "agree"}, "in_rev-vdW-DF2": {"bonded": "Al to 3 Al and 1 Ta; H to 1 Al", "bonds_to_the_slab_Å": {"Al1–Al(s)": [2.59, 2.77, 3.05], "Al1–Ta(s)": [2.61], "H12–Al(s)": [1.8]}, "own_bonds_Å": {"Al1–C2": 2.1, "Al1–C4": 2.48, "C2–C4": 1.45, "C4–C6": 1.4, "C6–C8": 1.43, "C2–C10": 1.44, "C8–C10": 1.4, "Al1–H12": 1.77}, "bader_charge_e": -0.46, "bader_charges_e": {"Al1": 1.13, "C2": -0.47, "C4": -0.15, "C6": -0.13, "C8": -0.16, "C10": -0.1}, "work_function_eV": {"clean": 4.01, "with_it": 3.66}, "d_band_centre_of_the_bonded_atoms_when_clean_eV": 0.47, "largest_move_of_a_slab_atom_Å": 0.18, "wavenumbers_cm-1": "47 55 73 108 134 174 215 244 416 496 585 607 725 747 765 816 819 848 876 975 989 1044 1053 1089 1110 1236 1259 1314 1361 1396 1441 3082 3101 3115 3124 3129", "poses_and_their_eV_above_it_on_the_structures_mesh": [["Al to 3 Al and 1 Ta; H to 1 Al", 0.0], ["Al to 3 Al and 1 Ta; H to 1 Al", 0.39]], "structure_Å": "Al1 0.00 0.00 1.32; C2 0.49 0.81 3.20; H3 0.64 -0.09 3.79; C4 -0.77 1.53 3.11; H5 -1.75 1.12 3.36; C6 -0.50 2.84 2.70; H7 -1.23 3.64 2.58; C8 0.92 2.98 2.56; H9 1.44 3.91 2.33; C10 1.52 1.76 2.88; H11 2.59 1.55 2.89; H12 -1.12 -1.29 1.79; Ta(s) 0.19 0.34 -1.26; Al(s) -1.20 2.47 -0.01; Al(s) 1.58 -1.88 0.03; Al(s) -1.24 -1.93 0.12"}, "run_times": ["a search for a fragment's poses with the learned potential PET-MAD (96 atoms): 2,185 s on 16 vCPUs (Intel Xeon).", "relaxations with a learned potential, and not DFT (96 atoms): 28 s on one shared H100.", "rev-vdW-DF2 relaxation of a slab, 5 runs (84 to 96 atoms): 35 to 511 s each on 16 vCPUs (AMD EPYC).", "rev-vdW-DF2 single point on a slab, with a search for lower electronic states, 3 runs (84 to 96 atoms): 18 to 657 s each on 16 vCPUs (AMD EPYC, Intel Xeon).", "r²SCAN+rVV10 single point on a slab, with a search for lower electronic states, 2 runs (84 to 96 atoms): 126 to 156 s each on 16 vCPUs (AMD EPYC).", "optB88-vdW single point on a slab, with a search for lower electronic states, 2 runs (84 to 96 atoms): 29 to 46 s each on 16 vCPUs (AMD EPYC).", "RPBE single point on a slab, with a search for lower electronic states, 2 runs (84 to 96 atoms): 28 to 42 s each on 16 vCPUs (AMD EPYC).", "rev-vdW-DF2 force constants of an adsorbate by finite differences in the DFT code, 2 runs (96 atoms): 658 to 1,512 s each on 16 vCPUs (Intel Xeon)."]}